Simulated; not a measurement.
{"formula": "Cs4Mg3H10", "space_group": "Cmce", "property": "relaxed structure and formation energy", "method": {"name": "r²SCAN", "program": "dft", "known_error": "On compounds other than oxides and halides in our tests, it missed measured formation enthalpies by 0.06 eV per atom and volumes by 1.6% on average. Its competing phases and elements may have used any of our builds. Put on one zero, their energies agreed within 0.13 meV per atom in nine of ten, but about one magnetic run in fifty ended in another state."}, "notes": ["A learned potential took the relaxation's first steps, and DFT finished it. No distortion of lower symmetry was looked for, except any that an order of spins or orbitals brings, so the crystal may be unstable against one.", "The hull is built from a list of measured and predicted phases of these elements, in the same method. Most of those were relaxed by a learned potential and then loosely by DFT, which in a few left the potential's cell as it was.", "The formation energy leaves out zero-point energy, which matters with so much hydrogen.", "A label such as Cs1 counts that element's sites, in the structure's order.", "The measured crystal that matches it was made under high pressure, and may be only metastable at normal pressure.", "The formation energy is relative to bcc Cs, hcp Mg and H₂ molecules.", "Our list of phases has no other structure of this formula, so none was compared.", "The gap in r²SCAN is typically 20 to 30% too narrow, by our tests."], "structure": {"cell": {"a": 6.236, "b": 14.729, "c": 13.708}, "sites": [["Cs", "8f", 0, 0.0464, 0.3609], ["Cs", "8f", 0, 0.2459, 0.1056], ["Mg", "4a", 0, 0, 0], ["Mg", "8f", 0, 0.1168, 0.8441], ["H", "8e", 0.25, 0.3918, 0.25], ["H", "8f", 0, 0.0235, 0.1416], ["H", "8f", 0, 0.2553, 0.3535], ["H", "16g", 0.2056, 0.0945, 0.9603]], "relaxed_in": "r²SCAN", "before_relaxation": {"source": "a measured one, of the deuterated compound, from the Crystallography Open Database", "space_group": "Cmce", "cell": {"a": 6.239, "b": 14.712, "c": 13.75}, "sites": [["Cs", "8f", 0, 0.051, 0.362], ["Cs", "8f", 0, 0.247, 0.103], ["Mg", "4a", 0, 0, 0], ["Mg", "8f", 0, 0.112, 0.843], ["H", "8e", 0.25, 0.399, 0.25], ["H", "8f", 0, 0.026, 0.144], ["H", "8f", 0, 0.25, 0.35], ["H", "16g", 0.212, 0.104, 0.962]]}}, "values": {"formation_energy_eV_per_atom": -0.346, "energy_above_hull_meV_per_atom": 0, "cohesive_energy_eV_per_atom": 2.18, "band_gap_eV": 3.76, "gap_is_direct": false, "least_direct_gap_eV": 3.9, "density_g_per_cm3": 3.24, "volume_Å3_per_atom": 18.52, "magnetic_order": "none", "dimensions_of_bonding": 3, "is_polar": false, "nearest_neighbours_Å": {"Mg–H": 1.89, "Cs–H": 3.02}, "neighbours": {"Cs1": "10 H at 3.02 to 3.15 Å", "Cs2": "11 H at 3.12 to 3.46 Å", "Mg1": "6 H at 1.97 Å [MgH₆ octahedron, angles 81 to 99°]", "Mg2": "6 H at 1.89 to 2.08 Å [MgH₆ octahedron, angles 77 to 101°]", "H1": "2 Mg at 2.03 Å (173° apart) and 4 Cs (2 at 3.15 and 2 at 3.31 Å)", "H2 and H4": "2 Mg at 1.97 to 2.08 Å (85 to 86° apart) and 4 Cs at 3.02 to 3.31 Å", "H3": "1 Mg at 1.89 Å and 5 Cs at 3.08 to 3.46 Å"}, "shortest_distances_of_other_pairs_Å": {"Mg–Mg": 2.74, "Cs–Mg": 3.7}, "lowest_mixture_of_other_formulas": [{"formula": "CsMgH3", "space_group": "Pmmn", "share_of_atoms": 0.588, "formation_energy_eV_per_atom": -0.338, "structure_is_from": "the Materials Project"}, {"formula": "Cs2MgH4", "space_group": "I4/mmm", "share_of_atoms": 0.412, "formation_energy_eV_per_atom": -0.325, "structure_is_from": "the Materials Project"}], "energy_above_that_mixture_meV_per_atom": -13}, "measured": ["Measured at an unlisted temperature: a = 6.239 Å, b = 14.712 Å and c = 13.750 Å (Bertheville et al., Journal of Alloys and Compounds 330, 152, 2002; COD 1531177). That crystal had deuterium in place of hydrogen. That crystal was made under high pressure. The relaxed volume is 0.2% smaller. In the measured cell, the relaxed fractional coordinates put every atom but H within 0.08 Å of its measured place, and every H within 0.15 Å."], "notes_on_the_results": {"notes": ["Through its 6 H, Mg1 shares faces with 2 Mg. Through its 6 H, Mg2 shares a face with 1 Mg, and corners with 2 Mg (Mg–H–Mg 173°). That count leaves out Cs.", "The relaxed crystal is itself among the listed phases, one from the Materials Project, and the Materials Project or the COD lists a sample in its space group.", "No moments survive from a start with parallel spins.", "The band gap is indirect, from Γ to a point near k = (0.45, 0, 0). The least direct gap lies at a point near k = (0.4, 0, 0). Here k is in the reciprocal axes of the conventional cell."]}, "run_times": {"relaxation_and_ground_state": ["The learned potential PET-MAD, first guess at the structure, which DFT may not use (34 atoms): 13 s on 4 vCPUs (AMD EPYC).", "r²SCAN single point (34 atoms, 16 k-points, spin-polarised): 15 s on 4 vCPUs (AMD EPYC).", "r²SCAN single point (34 atoms, 80 k-points): 9 s on 16 vCPUs (AMD EPYC).", "r²SCAN relaxation (34 atoms, 16 k-points, 5 steps): 10 s on 16 vCPUs (AMD EPYC).", "r²SCAN single point with band energies, 2 runs (34 atoms, 16 k-points): 7 s (bands at 12 k-points) and 8 s (bands at 31 k-points) on 16 vCPUs (AMD EPYC).", "Together these used 11 vCPU-minutes."]}}